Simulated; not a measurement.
{"formula": "RhAuZn2", "space_group": "P4/mmm", "property": "electric field gradients and quadrupole couplings", "method": {"name": "r²SCAN", "program": "dft", "known_error": "These runs use's own PAW data, which differ from the ground state's."}, "notes": ["The gradients are for atoms at rest. Vzz is the tensor's principal value of largest size. A coupling is the size of eQVzz/h, for the isotope's tabulated quadrupole moment Q (Stone, IAEA, INDC(NDS)-0833, 2021).", "Spin–orbit coupling is left out, which can move the gradients at and beside Au. In our tests it moved some heavy elements' by next to nothing, and Bi's in Bi₂Se₃ by over half."], "caution": "Some of these results are doubtful; see the notes after them.", "values": {"sites": {"Rh": {"Vzz_1e21_V_per_m2": 1.95, "asymmetry": 0.0}, "Au": {"Vzz_1e21_V_per_m2": 28.2, "asymmetry": 0.0, "Vzz_axis": "along c", "isotope": "197Au", "quadrupole_coupling_size_MHz": 374, "highest_NQR_line_MHz": 187}, "Zn": {"Vzz_1e21_V_per_m2": 3.59, "asymmetry": 0.05, "isotope": "67Zn", "quadrupole_coupling_size_MHz": 10.6, "highest_NQR_line_MHz": 3.18}}}, "structure": {"cell": {"a": 4.056, "c": 3.478}, "sites": [["Rh", "1a", 0, 0, 0], ["Au", "1c", 0.5, 0.5, 0], ["Zn", "2e", 0, 0.5, 0.5]], "relaxed_in": "r²SCAN", "starting_structure": "a calculated one from the Open Quantum Materials Database"}, "ground_state": {"method": "r²SCAN", "program": "dft", "energy_above_hull_meV_per_atom": 0, "magnetic_order": "none"}, "notes_on_the_results": {"notes": ["By Löwdin's projections in the DFT code, Au's d orbitals hold 9.75 electrons, and dxy + dx²−y² − (dxz + dyz)/2 − dz² is −0.02, with z along the axis of Vzz. These counts move charge from anions to cations, so they compare only between sites with like neighbours, and to about 0.03 electron. A positive imbalance makes Vzz more positive, but uneven p orbitals, which aren't counted, often outweigh it.", "The gradient at Au is less sure than the known error says. Those of linear gold(I) were 11 to 38% too small, and those of square-planar gold(III) up to 1.9 mm/s off, most of all where the measured one is near zero.", "At Rh and Zn, a coarser mesh of k-points may change the gradient by up to a quarter, or by 0.04 × 10²¹ V/m² where it is small."]}, "run_times": {"this_property": ["r²SCAN single point with electric field gradients (4 atoms, 17,248 k-points): 72 s on 4 vCPUs (Intel Xeon).", "r²SCAN single point with electric field gradients on a coarser k-mesh as a check (4 atoms, 6,664 k-points): 15 s on 4 vCPUs (Intel Xeon).", "r²SCAN single point (4 atoms, 3,718 k-points): 23 s on 4 vCPUs (AMD EPYC).", "Together these used 7.3 vCPU-minutes."]}}